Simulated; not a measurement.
{"formula": "YWN3", "space_group": "R3c", "property": "refractive index and optical absorption", "method": {"name": "r²SCAN by independent particles, moved to HSE06's gap, without excitons, local fields, phonons or spin–orbit coupling", "program": "dft", "known_error": "In our tests on 54 crystals with direct gaps over 1.2 eV, it missed the refractive index measured below the gap by 3% on average, while Abbe numbers were about a quarter too high, and absorption near the edge was often only half the measured."}, "notes": ["If p, d or f levels of W form a band edge, spin–orbit coupling mixes them, which can brighten a weak or forbidden transition, though not one that parity forbids.", "The onsets share the error of HSE06's gap. In our tests on 150 semiconductors to which it gave 1 to 4 eV, HSE06 missed the measured gap by 0.3 eV on average, and was up to about 1 eV too narrow in ionic ones.", "Coordinates of k are in the reciprocal axes of the conventional cell.", "The remaining notes are on the crystal's structure and ground state.", "The gap in r²SCAN is typically 20 to 30% too narrow, by our tests.", "With spin–orbit coupling a gap in r²SCAN is usually too narrow, so it needn't be nearer the real one than the gap without."], "caution": "Some of these results are doubtful; see the notes after them.", "structure": {"cell": {"a": 5.544, "c": 13.78}, "sites": [["Y", "6a", 0, 0, 0], ["W", "6a", 0, 0, 0.2412], ["N", "18b", 0.0857, 0.3364, 0.3018]], "relaxed_in": "r²SCAN", "starting_structure": "a calculated one from the Materials Project"}, "values": {"refractive_index_at_long_wavelengths": 3.17, "electronic_permittivity": 10.0, "refractive_index_at_589_nm": 3.56, "refractive_index_at_589_nm_by_polarisation": {"across c": 3.73, "along c": 3.19}, "birefringence_at_long_wavelengths": 0.399, "birefringence_at_589_nm": 0.542, "abbe_number": null, "onset_of_direct_absorption_at_1_per_μm_eV": 2.61, "onset_above_band_gap_eV": 0.09, "onset_of_direct_absorption_at_10_per_μm_eV": 2.88, "direct_absorption_at_589_nm_per_μm": 0, "efficiency_of_an_ideal_solar_cell_0.5_μm_thick_by_direct_absorption_percent": 10.0}, "ground_state": {"method": "r²SCAN", "program": "dft", "energy_above_hull_meV_per_atom": 46, "magnetic_order": "none"}, "notes_on_the_results": {"notes": ["Every transition is moved up by 0.63 eV, which makes the least direct gap 2.60 eV, as in HSE06. The band gap in HSE06 is 2.51 eV, and without phonons nothing is absorbed between the two.", "The transition across r²SCAN's least direct gap, at a point near k = (0.37, 0.37, 0), is weak: its Kane energy 2|p|²/m is 0.78 eV, as a mean over polarisations (1.1 across c and 0.19 along c). The first transition at that point whose mean Kane energy is 1 eV or more lies 0.46 eV higher.", "The polarisations' onsets lie close together: their spread, from where one reaches 1 per μm to where all do, is 0.06 eV.", "Up to 10 eV, the mean ε₂, smoothed by 0.1 eV, has peaks of 14 at 3.8 eV, 14 at 4.9 eV and 7.5 at 8.9 eV.", "The mean index rises by 0.5214 from 656 to 486 nm, for an Abbe number of 4.9, which doesn't count, since the crystal absorbs at or near those wavelengths.", "Sunlight (AM1.5G) offers 6.0 mA/cm² above the band gap of 2.51 eV, of which a film 500 nm thick on a mirror, with no reflection at its front, absorbs 4.9 by direct transitions. With only the radiative loss of a perfect absorber with that gap, a film's efficiency would be 10.0%.", "Spin–orbit coupling, which is left out, narrows the least direct gap by 0.18 eV, and may move the onsets by as much.", "The remaining notes are on the crystal's structure and ground state.", "The crystal lies 46 meV per atom above another structure of this formula, one from our own calculations in space group Pnma."]}, "run_times": {"this_property": ["HSE06 single point with band energies (10 atoms, 4×4×4 k-mesh, bands at 5 k-points): 17 s on 16 vCPUs (AMD EPYC).", "r²SCAN single point with independent-particle optics (10 atoms, 5×5×5 k-mesh, 89 bands, k·p interpolation between the k-points): 29 s on 4 vCPUs (AMD EPYC).", "r²SCAN single point with independent-particle optics (10 atoms, 5×5×5 k-mesh, 1 k-point for the optics, 35 empty bands): 10 s on 4 vCPUs (AMD EPYC).", "Together these used 7.1 vCPU-minutes."]}}